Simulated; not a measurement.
{"formula": "Cr2CoB2", "space_group": "Immm", "property": "magnetocrystalline anisotropy and orbital moments", "method": {"name": "r²SCAN with spin–orbit coupling, in the projected form, by second variation, summed by tetrahedra", "program": "dft", "known_error": "On 20 ferromagnetic metals in our tests, given their measured structures and orders, it had the measured easy direction for 16 and the anisotropy constant within a factor of two for 10, but another order can reverse its sign. r²SCAN has no unique form for spins that can tilt. On 60 random magnets with small cells, in the DFT code but with smearing, older PAW data and coarser k-meshes, the spin–orbit part in its multicollinear form, which we trust less, differed from the projected form's by a median of 21%, and had the other sign for 6. In the projected form, second variation came within 10% of self-consistent runs for 56 of the 58 of those that had both."}, "notes": ["The anisotropy is for 0 K, and includes the dipolar energy. We haven't tested the orbital moments against measurements.", "The remaining notes are on the crystal's structure and ground state.", "r²SCAN puts the magnetic metals Cr, Fe and Co too low in energy beside many of their compounds, so one that has been made can seem unstable, most of all where that element is among its competing phases.", "r²SCAN can give a metal moments that are too large, or that the real one lacks, and can choose the wrong order."], "values": {"anisotropy_constant_MJ_per_m3": 0.33, "anisotropy_energy_meV_per_magnetic_atom": 0.045, "easy_axis": "a", "hard_axis": "b", "direction_is_clear_of_the_k_point_error": true, "orbital_moments_μB": {"spins along a": {"Cr": -0.002}, "spins along c": {"Cr": -0.002}}}, "structure": {"cell": {"a": 2.985, "b": 4.396, "c": 6.713}, "sites": [["Cr", "4i", 0, 0, 0.2988], ["Co", "2b", 0, 0.5, 0.5], ["B", "4g", 0, 0.3016, 0]], "relaxed_in": "r²SCAN", "starting_structure": "a guess, made by putting other elements into another crystal's structure, and relaxing or resizing it with learned potentials"}, "ground_state": {"method": "r²SCAN", "program": "dft", "energy_above_hull_meV_per_atom": 71, "magnetic_order": "antiferromagnetic"}, "notes_on_the_results": {"notes": ["In the calculated order, spins are opposed in all of the Cr–Cr pairs at 2.70 Å and in all at 2.74 Å. The real crystal's pattern can be another.", "Spin–orbit coupling is added to the collinear state by second variation. In r²SCAN the spin moments within atomic spheres are Cr ±1.36 μB.", "The easiest direction is a. Spins along c cost 0.045 meV per magnetic atom more, and along b, the hardest, 0.053. The barrier between the first two is K = 0.329 MJ/m³, to within about 0.109 from the k-points and how they are summed.", "In meV per magnetic atom, the energy along c less that along a is made of +0.043 from spin–orbit coupling in second variation with smearing, −0.004 from removing the smearing and +0.007 from the dipolar fields between the atoms (without a sample's shape). Half the change in each element's spin–orbit energy is Cr −0.008, Co +0.048, B +0.000. That splits what two elements cause together equally between them, and would add up to the first part if second order were exact.", "Orbital moments are means over a site's atoms, projected on orthogonalised (Löwdin) atomic orbitals, in second variation, and positive where parallel to the atom's spin.", "The dipolar part is summed over the spin density of the run without spin–orbit coupling. It leaves out each atom's field on itself, taking an atom to be all the points that lie nearest to it.", "In its projected form, r²SCAN sees the spin density only along the direction that is being tested, so a tilt of the spins away from that direction has no exchange field.", "The finest k-mesh has 8,640 points. The directions' energies are summed on it by tetrahedra, which have no smearing but converge more slowly with the k-mesh. The density, the spin and orbital moments and the elements' shares have a Gaussian smearing of 0.1 eV. The PAW data and the cutoff, of 561 eV, are the defaults of the DFT code."]}, "run_times": {"this_property": ["r²SCAN single point (5 atoms, 1,080 k-points, spin-polarised): 34 s on 4 vCPUs (Intel Xeon).", "NumPy and SciPy, dipolar sum over the spin density: 4 s on 4 vCPUs (Intel Xeon).", "r²SCAN single point with force-theorem magnetic anisotropy, continued from the converged state (5 atoms, 1,080 k-points, 8,640-point k-mesh for the non-self-consistent bands, spin-polarised): 6.3 min on 4 vCPUs (Intel Xeon).", "Together these used 28 vCPU-minutes."]}}